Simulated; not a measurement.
{"formula": "AgInGeTe4", "space_group": "I-4", "property": "point defect", "of": {"defect": "Sn on In's site"}, "method": {"name": "HSE06 supercell at one k-point, with the atoms held where r²SCAN+rVV10 left them after a search in PBEsol, and corrected for its size", "program": "VASP 6.6.1, with our DFT code for the band gap and the permittivities, and pydefect 0.10.1 for the correction"}, "notes": ["Charges from +1 to −1 were calculated, in a supercell of 56 atoms whose images lie 12.3 Å apart. There, at one mean-value k-point, away from Γ, VASP relaxed eleven defect structures with PBEsol, and then, with r²SCAN+rVV10, the best at each charge that the defect held. A relaxation stops, often at its first step in the second functional, once it is predicted to gain under 4 meV more in the first or 8 meV in the second, and that gain is counted. One that runs out of steps may have up to 50 meV left. The size correction (after Kumagai and Oba) uses a static permittivity of 13.3 to 14.3 by axis.", "Only the nearest neighbours are listed, so longer bonds may be left out.", "The remaining notes are on the crystal's structure and ground state.", "r²SCAN+rVV10 puts Cu's and Ag's filled d levels too high, so such a compound's gap is typically 0.6 to 1.1 eV too narrow, and can close.", "With spin–orbit coupling a gap in r²SCAN+rVV10 is usually too narrow, so it needn't be nearer the real one than the gap without."], "caution": "Some of these results are doubtful; see the notes after them.", "values": {"host_band_gap_eV": 1.35, "stable_charges": [1, 0, -1], "transition_levels": [{"charges": "+1/0", "above_valence_band_eV": 0.92, "below_conduction_band_eV": 0.42}, {"charges": "0/-1", "above_valence_band_eV": 0.96, "below_conduction_band_eV": 0.39}]}, "structure": {"cell": {"a": 6.145, "c": 11.901}, "sites": [["Ag", "2a", 0, 0, 0], ["In", "2c", 0, 0.5, 0.25], ["Ge", "2b", 0, 0, 0.5], ["Te", "8g", 0.2054, 0.2677, 0.6329]], "relaxed_in": "r²SCAN+rVV10", "starting_structure": "a guess, made by putting other elements into another crystal's structure, and relaxing or resizing it with learned potentials"}, "ground_state": {"method": "r²SCAN+rVV10", "program": "our DFT code", "energy_above_hull_meV_per_atom": 0, "magnetic_order": "none"}, "notes_on_the_results": {"notes": ["VASP then ran HSE06 on three of the defect's structures and on the perfect cell, with the atoms held. Those are the states that were stable in r²SCAN or might become so, and the hybrid hasn't tested any other charge. The valence-band top is the perfect cell's highest level, moved by r²SCAN's step from its k-point to the true top, and the gap of 1.3 eV is HSE06's by our DFT code. These values leave out spin–orbit coupling, which narrows the ground state's gap by 0.24 eV.", "As the Fermi level rises through the gap, the defect's charge goes from +1 to 0, then −1. (+1/0) lies 0.92 eV above the valence-band top and 0.42 eV below the conduction-band bottom. (0/−1) lies 0.96 eV above the valence-band top and 0.39 eV below the conduction-band bottom.", "Counting from the valence-band top, the study from r²SCAN+rVV10's energies, in the same gap, has (+1/0) at 0.84 eV; (0/−1) at 0.90 eV.", "At a charge of +1, it has 4 Te at 2.81 Å, where In had 4 Te at 2.82 Å. At a charge of 0, with one unpaired electron and 72% of the atoms' spin on one Sn and three Te, it has 4 Te at 2.89 to 2.94 Å, where In had 4 Te at 2.82 Å. At a charge of −1, it has 4 Te at 2.95 to 3.03 Å, where In had 4 Te at 2.82 Å, and lies 0.5 Å off the site.", "The charge 0 is stable by only 0.02 eV, which is within this method's error, so it may not be stable at all."], "on_the_method": {"known_error": "Twenty donors' levels were 0.13 eV from measured ones on average, but the eight deeper than 0.1 eV were 0.3 off and the worst 1.2."}}, "run_times": {"this_property": ["Our DFT code, r²SCAN single point, 2 runs (7 atoms): 10 s (4×4×4 k-mesh) and 28 s (200 k-points) on 4 vCPUs (AMD EPYC).", "Our DFT code, r²SCAN single point with band energies, 2 runs (7 atoms, 5×5×5 k-mesh): 14 s (bands at 6 k-points) and 27 s (bands at 87 k-points) on 4 vCPUs (AMD EPYC).", "Our DFT code, HSE06 single point with band energies (7 atoms, 75 k-points, bands at 2 k-points): 72 s on 16 vCPUs (AMD EPYC).", "Our DFT code, HSE06 single point (7 atoms, 75 k-points): 80 s on 16 vCPUs (AMD EPYC).", "Our DFT code, r²SCAN single point with band energies (7 atoms, 75 k-points, bands at 4 k-points): 8 s on 4 vCPUs (AMD EPYC).", "Our DFT code, r²SCAN DFPT Γ-point phonons, permittivity and Born charges with their ground state (7 atoms, 5×5×5 k-mesh, 7×7×7 k-mesh for the density and further k-points of its own for the field's response): 2.8 min on 16 vCPUs (AMD EPYC).", "pydefect, finite-size charge corrections, 15 runs: 2 to 3 s each on 4 vCPUs, summing to 31 s.", "Its runs, timed or not, include those on the perfect crystal, and the semilocal search for the defect's structures."]}}